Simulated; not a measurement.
{"formula": "Cu2GeSe3", "space_group": "Cc", "property": "band gap", "method": {"name": "HSE06, without phonons or spin–orbit coupling, but for the values that name the coupling", "program": "dft", "known_error": "In our tests on 80 compounds of Cu or Ag, HSE06 missed the measured gap by 0.35 eV on average, and was usually too narrow."}, "notes": ["The change that spin–orbit coupling makes to the gap is from HSE06 made self-consistent with it.", "Coordinates of k are in the reciprocal axes of the conventional cell."], "values": {"band_gap_eV": 0.46, "gap_type": "direct", "valence_top_at": "Γ", "conduction_bottom_at": "Γ", "least_direct_gap_eV": 0.46, "band_gap_with_spin_orbit_eV": 0.4, "gap_type_with_spin_orbit": "indirect, but nearly direct", "valence_top_with_spin_orbit_at": "near k = (0.03, 0, 0)", "least_direct_gap_with_spin_orbit_eV": 0.42}, "measured": ["Measured: band gap 0.81 eV (300 K, optical absorption edge)."], "structure": {"cell": {"a": 6.785, "b": 11.821, "c": 6.826, "beta": 109.16}, "sites": [["Cu", "4a", 0, 0.0842, 0], ["Cu", "4a", 0.0121, 0.2522, 0.503], ["Ge", "4a", 0.023, 0.4129, 0.0198], ["Se", "4a", 0.3799, 0.0847, 0.1315], ["Se", "4a", 0.3855, 0.2498, 0.6325], ["Se", "4a", 0.3933, 0.415, 0.1281]], "relaxed_in": "r²SCAN", "starting_structure": "a measured one from the Crystallography Open Database"}, "ground_state": {"method": "r²SCAN", "program": "dft", "energy_above_hull_meV_per_atom": 12, "band_gap_eV": 0.07, "magnetic_order": "none"}, "run_times": {"this_property": ["HSE06 single point with band energies, 6 runs (12 atoms): from 97 s (3×3×3 k-mesh, bands at 5 k-points) to 4.5 min (4×4×4 k-mesh, bands at 4 k-points) on 16 vCPUs (AMD EPYC), summing to 16 min.", "HSE06 single point, 3 runs (12 atoms): from 66 s (3×3×3 k-mesh) to 2.5 min (4×4×4 k-mesh) on 16 vCPUs, summing to 5.3 min.", "r²SCAN+SOC single point with band energies (12 atoms, 5×5×5 k-mesh, with a search for the band edges): 12 min on 16 vCPUs (AMD EPYC).", "HSE06+SOC single point with band energies, 2 runs (12 atoms, 36 k-points): 7.3 min (bands at 2 k-points) and 11 min (bands at 5 k-points) on 32 vCPUs.", "Together these used 18 vCPU-hours."]}}